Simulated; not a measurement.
{"formula": "MgZn4Ge", "space_group": "F-43m", "property": "relaxed structure and formation energy", "method": {"name": "r²SCAN", "program": "dft", "known_error": "On alloys and other crystals with few anions or none in our tests, it missed measured formation enthalpies by 0.05 eV per atom and volumes by 1.5% on average. Its competing phases and elements may have used any of our builds. Put on one zero, their energies agreed within 0.13 meV per atom in nine of ten, but about one magnetic run in fifty ended in another state."}, "notes": ["A learned potential took the relaxation's first steps, and DFT finished it. No distortion of lower symmetry was looked for, except any that an order of spins or orbitals brings, so the crystal may be unstable against one.", "The hull is built from a list of measured and predicted phases of these elements, in the same method. Most of those were relaxed by a learned potential and then loosely by DFT, which in a few left the potential's cell as it was.", "The states at the Fermi level are averaged over about 0.1 eV.", "The formation energy is relative to hcp Mg, hcp Zn and diamond Ge.", "Our list of phases has no other structure of this formula, so none was compared."], "structure": {"cell": {"a": 7.313}, "sites": [["Mg", "4a", 0, 0, 0], ["Zn", "16e", 0.6254, 0.6254, 0.6254], ["Ge", "4c", 0.25, 0.25, 0.25]], "relaxed_in": "r²SCAN", "before_relaxation": {"source": "a calculated one from the Alexandria database", "space_group": "F-43m", "cell": {"a": 7.417}, "sites": [["Mg", "4a", 0, 0, 0], ["Zn", "16e", 0.6254, 0.6254, 0.6254], ["Ge", "4c", 0.25, 0.25, 0.25]]}}, "values": {"formation_energy_eV_per_atom": 0.071, "energy_above_hull_meV_per_atom": 161, "cohesive_energy_eV_per_atom": 1.84, "band_gap_eV": 0.0, "states_at_fermi_level_per_eV_per_atom": 0.42, "unenhanced_sommerfeld_coefficient_mJ_per_K2_per_mol_of_atoms": 0.99, "density_g_per_cm3": 6.09, "volume_Å3_per_atom": 16.3, "magnetic_order": "none", "dimensions_of_bonding": 3, "is_polar": false, "nearest_neighbours_Å": {"Zn–Zn": 2.58, "Mg–Zn": 3.03, "Zn–Ge": 3.03}, "neighbours": {"Mg": "12 Zn at 3.03 Å and 4 Ge at 3.17 Å", "Zn": "6 Zn (3 at 2.58 and 3 at 2.59 Å), 3 Mg at 3.03 Å and 3 Ge at 3.03 Å [icosahedron]", "Ge": "12 Zn at 3.03 Å and 4 Mg at 3.17 Å"}, "lowest_mixture_of_other_formulas": [{"formula": "Mg2Zn11", "space_group": "Pm-3", "share_of_atoms": 0.788, "formation_energy_eV_per_atom": -0.084, "structure_is_from": "the Materials Project"}, {"formula": "Ge", "share_of_atoms": 0.144}, {"formula": "Mg2Ge", "space_group": "Fm-3m", "share_of_atoms": 0.068, "formation_energy_eV_per_atom": -0.351, "structure_is_from": "the Materials Project"}], "energy_above_that_mixture_meV_per_atom": 161}, "notes_on_the_results": {"notes": ["No lower state came from starting with parallel spins."]}, "run_times": {"relaxation_and_ground_state": ["The learned potential PET-MAD, first guess at the structure, which DFT may not use (6 atoms): 11 s on 4 vCPUs (AMD EPYC).", "r²SCAN single point, 4 runs (6 atoms): from 6 s (7×7×7 k-mesh, light settings) to 11 s (7×7×7 k-mesh, spin-polarised, light settings) on 4 vCPUs (Intel Xeon), summing to 36 s.", "r²SCAN relaxation, 2 runs (6 atoms, 5 steps): 12 s (7×7×7 k-mesh) and 16 s (1,024 k-points) on 4 vCPUs (Intel Xeon).", "r²SCAN single point with band energies (6 atoms, 432 k-points, bands at 96 k-points): 16 s on 4 vCPUs (Intel Xeon).", "Together these used 6.1 vCPU-minutes."]}}